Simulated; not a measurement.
{"formula": "Gd2TeI2", "space_group": "R-3m", "property": "electric field gradients and quadrupole couplings", "method": {"name": "r²SCAN+rVV10", "program": "dft", "known_error": "In our tests on 74 crystals, none a known magnet or with a U, 83 quadrupole couplings lay typically 10% from the measured ones, but small ones can be far off, and in four salts with nearly degenerate d orbitals Fe's Mössbauer splittings were mostly 1.6 to 3 times too large."}, "notes": ["The gradients are for atoms at rest. Vzz is the tensor's principal value of largest size. A coupling is the size of eQVzz/h, for the isotope's tabulated quadrupole moment Q (Stone, IAEA, INDC(NDS)-0833, 2021).", "Spin–orbit coupling is left out, which can move the gradients at and beside Gd, Te and I. In our tests it moved some heavy elements' by next to nothing, and Bi's in Bi₂Se₃ by over half.", "The gradient at Gd is less sure than the known error says: in our tests on three metals, Gd's was 0.4 to 1.6 times the measured one.", "The gradients are those of the magnetic state, whose order, uneven filling of the orbitals or slight distortion can give a site a gradient or an asymmetry that the structure's symmetry forbids. Where it makes a site's atoms differ, the largest is given. An NQR line leaves out the hyperfine field of that order, which would split it.", "The remaining notes are on the crystal's structure and ground state.", "Without a U, r²SCAN+rVV10 can turn an insulating oxide or halide with moments into a metal."], "caution": "Some of these results are doubtful; see the notes after them.", "values": {"sites": {"Gd": {"Vzz_1e21_V_per_m2": 1.11, "asymmetry": 0.97, "isotope": "155Gd", "quadrupole_coupling_size_MHz": 34.1, "highest_NQR_line_MHz": 19.5}, "Te": {"Vzz_1e21_V_per_m2": 1.6, "asymmetry": 0.15}, "I": {"Vzz_1e21_V_per_m2": 1.5, "asymmetry": 0.24, "Vzz_axis": "at 54° to its shortest bond (to Gd)", "isotope": "127I", "quadrupole_coupling_size_MHz": 25.0, "highest_NQR_line_MHz": 7.42}}}, "structure": {"cell": {"a": 4.353, "c": 31.782}, "sites": [["Gd", "6c", 0, 0, 0.386], ["Te", "3a", 0, 0, 0], ["I", "6c", 0, 0, 0.2196]], "relaxed_in": "r²SCAN+rVV10", "starting_structure": "a calculated one from the Alexandria database"}, "ground_state": {"method": "r²SCAN+rVV10", "program": "dft", "energy_above_hull_meV_per_atom": 35, "magnetic_order": "antiferromagnetic"}, "notes_on_the_results": {"notes": ["By Löwdin's projections, I's p orbital along the axis of Vzz holds 1.75 electrons, and the two across it 1.76 each on average. These counts move charge from anions to cations, so they compare only between sites with like neighbours, and to about 0.03 electron. In our tests an imbalance of under 0.2 electron followed the gradient poorly.", "At Gd and Te, a coarser mesh of k-points may change the gradient by up to a quarter, or by 0.04 × 10²¹ V/m² where it is small.", "Where the asymmetry is near 1, Vzz's sign and axis say little.", "The remaining notes are on the crystal's structure and ground state.", "In its magnetic order, a distortion strains the crystal by up to 1.9% and shifts atoms by up to 0.02 Å, which is averaged out in the structure that is given.", "r²SCAN+rVV10 can choose the wrong magnetic order in a metal."]}, "run_times": {"this_property": ["r²SCAN+rVV10 single point with electric field gradients, 2 runs (10 atoms, spin-polarised): 2.1 min (560 k-points) and 4.9 min (1,144 k-points) on 16 vCPUs (Intel Xeon).", "r²SCAN+rVV10 single point (10 atoms, 280 k-points, spin-polarised): 45 s on 16 vCPUs (AMD EPYC).", "Together these used 2.1 vCPU-hours."]}}